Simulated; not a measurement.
{"formula": "LaPdAuSn2", "space_group": "P2_1/m", "property": "orbital make-up of the electronic states", "method": {"name": "r²SCAN, with Löwdin's projections of the states", "program": "our DFT code", "known_error": "In our tests on 61 crystals, our DFT code and VASP agreed within 0.05 eV on a centre and 1 point on a share nine times in ten, but another choice of orbitals often changes a share by 10 to 60% of itself, and typically moves a centre by 0.1 eV, or by 0.3 for an early metal's d and 0.7 for a metal's p."}, "notes": ["Our DFT code projects the states on free atoms' orbitals, made orthogonal by Löwdin's method, and our own script averages over energy, so counts and shares are approximate.", "A shell's centre is the mean energy of the middle 80% of its filled states, over all its element's atoms, and its marks are the means around their 10% and 90% points. Its count includes its share of the bonds, so a formally empty shell has one too.", "Energies are from the Fermi level, and states are counted down to −12 eV, or −17 for La 5d, Sn 5s and Sn 5p. A shell may have gaps between its marks, so its centre is a mean and needn't be a level. Weight in a distant band can pull a mark far out, and the centre too.", "Densities of states are of both spins, and are converged to about 5%, except beside narrow peaks and in dips. Those at the Fermi level are averaged over about 0.1 eV, so beside a steep edge they take in its tail.", "The rest of the states lies in shells that aren't named, such as most elements' outer s, or in no orbital, as between the atoms. Most metals' empty p shells aren't projected on, so their neighbours' counts and shares take in part of that weight.", "The d shell of La is wide enough to take in part of the neighbours' states, so its weight in the filled states and at the Fermi level can be too high.", "The f shell of La is empty in the free atom, so its count is mixed in from other states, and its weight in the filled states and at the Fermi level depends much on the projection.", "These states are calculated without spin–orbit coupling, which would split Au 5d and Sn 5p."], "values": {"filled_shells": {"La 5d": {"electrons_per_atom": 2.0, "centre_eV": -2.26, "lower_mark_eV": -6.8, "upper_mark_eV": -0.3}, "La 4f": {"electrons_per_atom": 0.2, "centre_eV": -1.68, "lower_mark_eV": -5.0, "upper_mark_eV": -0.2}, "Pd 4d": {"electrons_per_atom": 9.3, "centre_eV": -3.23, "lower_mark_eV": -4.5, "upper_mark_eV": -1.8}, "Au 5d": {"electrons_per_atom": 9.6, "centre_eV": -5.3, "lower_mark_eV": -6.2, "upper_mark_eV": -3.9}, "Sn 5s": {"electrons_per_atom": 1.5, "centre_eV": -7.58, "lower_mark_eV": -9.9, "upper_mark_eV": -2.3}, "Sn 5p": {"electrons_per_atom": 2.8, "centre_eV": -3.1, "lower_mark_eV": -6.5, "upper_mark_eV": -0.6}}, "states_at_the_fermi_level_per_eV_per_atom": 0.44, "mean_states_per_eV_per_atom_in_ranges_from_the_fermi_level": {"−1.5 to 0 eV": 0.53, "−0.3 to 0 eV": 0.5, "0 to 0.3 eV": 0.45, "0 to 1.5 eV": 0.44}, "shares_at_the_fermi_level_percent": {"Sn 5p": 34, "La 5d": 32, "Pd 4d": 12, "Sn 5s": 5, "La 4f": 5, "Au 5d": 4, "the rest": 8}, "states_at_the_fermi_level_per_eV_per_atom_of_its_element": {"La 5d": 0.7, "La 4f": 0.1, "Pd 4d": 0.27, "Au 5d": 0.085, "Sn 5s": 0.058, "Sn 5p": 0.37}}, "structure": {"cell": {"a": 4.645, "b": 4.607, "c": 11.096, "beta": 91.4}, "sites": [["La", "2e", 0.2416, 0.25, 0.2334], ["Pd", "2e", 0.7878, 0.25, 0.0005], ["Au", "2e", 0.2302, 0.25, 0.6432], ["Sn", "2e", 0.2785, 0.25, 0.8834], ["Sn", "2e", 0.7347, 0.25, 0.5001]], "relaxed_in": "r²SCAN", "starting_structure": "a calculated one from the Open Quantum Materials Database"}, "ground_state": {"method": "r²SCAN", "program": "our DFT code", "energy_above_hull_meV_per_atom": 34, "magnetic_order": "none"}, "notes_on_the_results": {"notes": ["Within 1.5 eV of the Fermi level the density of states, per eV and atom and averaged over about 0.1 eV, is highest (1.51) at the upper end of that range. Within 1.5 eV of the Fermi level it is lowest (0.20) at +0.90 eV.", "The remaining notes are on the crystal's structure and ground state.", "The crystal lies 34 meV per atom above another structure of this formula, one from OQMD in space group P2_1/m too but with its atoms arranged differently."]}, "run_times": {"this_property": ["Our DFT code, r²SCAN single point with density of states (10 atoms, 256 k-points, 1,176-point k-mesh for the density of states): 81 s on 16 vCPUs (Intel Xeon)."]}}